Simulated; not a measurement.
{"formula": "Zr5Si3N", "space_group": "P6_3/mcm", "property": "orbital make-up of the electronic states", "method": {"name": "r²SCAN, with Löwdin's projections of the states", "program": "our DFT code", "known_error": "In our tests on 61 crystals, our DFT code and VASP agreed within 0.05 eV on a centre and 1 point on a share nine times in ten, but another choice of orbitals often changes a share by 10 to 60% of itself, and typically moves a centre by 0.1 eV, or by 0.3 for an early metal's d and 0.7 for a metal's p."}, "notes": ["Our DFT code projects the states on free atoms' orbitals, made orthogonal by Löwdin's method, and our own script averages over energy, so counts and shares are approximate.", "A shell's centre is the mean energy of the middle 80% of its filled states, over all its element's atoms, and its marks are the means around their 10% and 90% points. Its count includes its share of the bonds, so a formally empty shell has one too.", "What a shell has below the lowest energy that is counted, as in the 2s bands of N, O and F, is left out, so its count can be short.", "Energies are from the Fermi level, and states are counted down to −12 eV. A shell may have gaps between its marks, so its centre is a mean and needn't be a level. Weight in a distant band can pull a mark far out, and the centre too.", "Densities of states are of both spins, and are converged to about 5%, except beside narrow peaks and in dips. Those at the Fermi level are averaged over about 0.1 eV, so beside a steep edge they take in its tail.", "The rest of the states lies in shells that aren't named, such as most elements' outer s, or in no orbital, as between the atoms. Most metals' empty p shells aren't projected on, so their neighbours' counts and shares take in part of that weight."], "structure": {"cell": {"a": 7.92, "c": 5.613}, "sites": [["Zr", "4d", "1/3", "2/3", 0], ["Zr", "6g", 0.2335, 0, 0.25], ["Si", "6g", 0.5945, 0, 0.25], ["N", "2b", 0, 0, 0]], "relaxed_in": "r²SCAN", "starting_structure": "a calculated one from the Materials Project"}, "values": {"filled_shells": {"Zr 4d": {"electrons_per_atom": 3.0, "centre_eV": -2.31, "lower_mark_eV": -6.1, "upper_mark_eV": -0.4}, "Si 3p": {"electrons_per_atom": 3.0, "centre_eV": -2.7, "lower_mark_eV": -4.7, "upper_mark_eV": -1.3}, "N 2p": {"electrons_per_atom": 4.1, "centre_eV": -4.41, "lower_mark_eV": -5.5, "upper_mark_eV": -2.5}}, "states_at_the_fermi_level_per_eV_per_atom": 0.36, "mean_states_per_eV_per_atom_in_ranges_from_the_fermi_level": {"−1.5 to 0 eV": 0.55, "−0.3 to 0 eV": 0.51, "0 to 0.3 eV": 0.29, "0 to 1.5 eV": 0.4}, "shares_at_the_fermi_level_percent": {"Zr 4d": 84, "Si 3p": 8, "N 2p": 2, "the rest": 5}, "states_at_the_fermi_level_per_eV_per_atom_of_its_element": {"Zr 4d": 0.54, "Si 3p": 0.087, "N 2p": 0.066}}, "ground_state": {"method": "r²SCAN", "program": "our DFT code", "energy_above_hull_meV_per_atom": 0, "magnetic_order": "none"}, "notes_on_the_results": {"notes": ["Within 1.5 eV of the Fermi level the density of states, per eV and atom and averaged over about 0.1 eV, is highest (1.01) at the lower end of that range. Within 1.5 eV of the Fermi level it is lowest (0.26) at +0.15 eV."]}, "run_times": {"this_property": ["Our DFT code, r²SCAN single point with density of states (18 atoms, 175 k-points, 1,200-point k-mesh for the density of states): 23 s on 16 vCPUs (AMD EPYC)."]}}